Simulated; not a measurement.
{"formula": "RbBi2", "space_group": "Fd-3m", "property": "relaxed structure and formation energy", "method": {"name": "r²SCAN+rVV10", "program": "our DFT code", "known_error": "On compounds with a large volume per atom in our tests, it missed measured formation enthalpies by 0.06 eV per atom and volumes by 1.7% on average. Its competing phases and elements may have used one too. Put on one zero, their energies agreed within 0.13 meV per atom in nine of ten, but about one magnetic run in fifty ended in another state."}, "notes": ["A learned potential took the relaxation's first steps, and DFT finished it. No distortion of lower symmetry was looked for, except any that an order of spins or orbitals brings, so the crystal may be unstable against one.", "The hull is built from a list of measured and predicted phases of these elements, in the same method. Most of those were relaxed by a learned potential and then loosely by DFT, which in a few left the potential's cell as it was.", "Without spin–orbit coupling, which lowers free atoms of Tl, Pb, Bi and Po, the cohesive energy is too high.", "The states at the Fermi level are averaged over about 0.1 eV.", "The formation energy is relative to bcc Rb and rhombohedral Bi."], "values": {"formation_energy_eV_per_atom": -0.376, "energy_above_hull_meV_per_atom": 0, "cohesive_energy_eV_per_atom": 2.35, "band_gap_eV": 0.0, "states_at_fermi_level_per_eV_per_atom": 0.4, "unenhanced_sommerfeld_coefficient_mJ_per_K2_per_mol_of_atoms": 0.93, "density_g_per_cm3": 7.67, "volume_Å3_per_atom": 36.34, "magnetic_order": "none", "formation_energy_with_spin_orbit_eV_per_atom": -0.408, "band_gap_with_spin_orbit_eV": 0.0, "states_at_fermi_level_with_spin_orbit_per_eV_per_atom": 0.38, "dimensions_of_bonding": 3, "is_polar": false, "nearest_neighbours_Å": {"Bi–Bi": 3.38, "Rb–Bi": 3.96}, "neighbours": {"Rb": "12 Bi at 3.96 Å and 4 Rb at 4.14 Å", "Bi": "6 Bi at 3.38 Å and 6 Rb at 3.96 Å"}, "lowest_mixture_of_other_formulas": null, "energy_above_that_mixture_meV_per_atom": null}, "measured": ["The measured Debye temperature is 127 K, from the low-temperature heat capacity, on single crystals (Gutowska et al., The Journal of Physical Chemistry C, 2023).", "The measured electron–phonon coupling is 0.82, by McMillan's formula from the critical temperature, on single crystals (Gutowska et al., The Journal of Physical Chemistry C, 2023).", "The measured superconducting critical temperature is 4.15 K, by magnetic susceptibility, on a polycrystal (Philip et al., arXiv:2110.05452, 2021).", "Measured: band gap 0 eV (a metal, no gap)."], "structure": {"origin_choice": 2, "cell": {"a": 9.554}, "sites": [["Rb", "8a", 0.125, 0.125, 0.125], ["Bi", "16d", 0.5, 0.5, 0.5]], "relaxed_in": "r²SCAN+rVV10", "before_relaxation": {"source": "a calculated one from the Materials Project", "space_group": "Fd-3m", "origin_choice": 2, "cell": {"a": 9.603}, "sites": [["Rb", "8a", 0.125, 0.125, 0.125], ["Bi", "16d", 0.5, 0.5, 0.5]]}}, "notes_on_the_results": {"notes": ["The values with spin–orbit coupling rest on a further run, with no atom moved. All the others leave it out. In our tests on six compounds, our DFT code and VASP differed by 0.01 eV per atom on average in the coupling's effect on the formation energy. The coupling's change in the states at the Fermi level is only rough, above all near a band's edge, since its tetrahedra aren't corrected for the bands' curvature.", "Spin–orbit coupling's change in the crystal's energy is from a second pair of runs, with it and without it, on a k-mesh about twice as fine as usual for those. On the usual one, the run without it missed the ground state's energy by 59 meV per atom, and on the finer one by 1. The coupling's change in the formation energy differs by 38 meV per atom between the two meshes, and no finer one was tried. Its other changes are from the first pair.", "Learned potentials relaxed some other structures of this formula and put them higher, and DFT didn't calculate them. The nearest is in space group C2/m, and is estimated to lie about 70 meV per atom higher.", "The relaxed crystal is itself among the listed phases, one from the Materials Project, and the Materials Project or the COD lists a sample in its space group.", "No moments survive from a start with parallel spins. The first, coarse run had moments, which died in the relaxation."]}, "run_times": {"relaxation_and_ground_state": ["Our DFT code, r²SCAN+rVV10 single point, 3 runs (6 atoms): from 6 s (6×6×6 k-mesh, light settings) to 9 s (4×4×4 k-mesh, spin-polarised) on 4 vCPUs (AMD EPYC), summing to 23 s.", "Our DFT code, r²SCAN+rVV10 relaxation, 3 runs (6 atoms, 4 steps): from 5 s (432 k-points) to 11 s (6×6×6 k-mesh, spin-polarised) on 16 vCPUs (AMD EPYC), summing to 24 s.", "Our DFT code, r²SCAN+rVV10 single point with band energies, 2 runs (6 atoms, bands at 45 k-points): 9 s (6×6×6 k-mesh) and 10 s (432 k-points) on 4 vCPUs (AMD EPYC).", "Our DFT code, r²SCAN+rVV10 single point with density of states (6 atoms, 5×5×5 k-mesh, 10×10×10 k-mesh for the density of states): 8 s on 4 vCPUs (AMD EPYC).", "Our DFT code, r²SCAN+rVV10+SOC single point with density of states (6 atoms, 5×5×5 k-mesh, 10×10×10 k-mesh for the density of states): 7 s on 16 vCPUs (AMD EPYC).", "Our DFT code, r²SCAN+rVV10 single point with density of states (6 atoms, 9×9×9 k-mesh): 27 s on 4 vCPUs (Intel Xeon).", "Our DFT code, r²SCAN+rVV10+SOC single point with density of states (6 atoms, 9×9×9 k-mesh): 2.4 min on 4 vCPUs (Intel Xeon).", "Together these used 23 vCPU-minutes."]}}